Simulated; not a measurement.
{"formula": "CsLaMgSe3", "space_group": "Cmcm", "property": "orbital make-up of the electronic states", "method": {"name": "r²SCAN+rVV10, with Löwdin's projections of the states", "program": "our DFT code", "known_error": "In our tests on 61 crystals, our DFT code and VASP agreed within 0.05 eV on a centre and 1 point on a share nine times in ten, but another choice of orbitals often changes a share by 10 to 60% of itself, and typically moves a centre by 0.1 eV, or by 0.3 for an early metal's d and 0.7 for a metal's p."}, "notes": ["Our DFT code projects the states on free atoms' orbitals, made orthogonal by Löwdin's method, and our own script averages over energy, so counts and shares are approximate.", "A shell's centre is the mean energy of the middle 80% of its filled states, over all its element's atoms, and its marks are the means around their 10% and 90% points. Its count includes its share of the bonds, so a formally empty shell has one too.", "Energies are from the valence-band top, and states are counted down to −12 eV, or −17 for Cs 5p, La 5d and Se 4p. A shell may have gaps between its marks, so its centre is a mean and needn't be a level. Weight in a distant band can pull a mark far out, and the centre too.", "The shares of the highest filled and the lowest empty state are means over any states that are degenerate with them. Those within 0.3 eV can differ, since a flatter band nearby can outweigh that state.", "The rest of the states lies in shells that aren't named, such as most elements' outer s, or in no orbital, as between the atoms. Most metals' empty p shells aren't projected on, so their neighbours' counts and shares take in part of that weight.", "The empty d shell of Cs isn't projected on, so the other atoms' shares take in part of that weight.", "The d shell of La is wide enough to take in part of the neighbours' states, so its weight in the filled states can be too high.", "The f shell of La is empty in the free atom, so its count is mixed in from other states, and its weight in the filled states depends much on the projection.", "r²SCAN puts the empty f levels of La too low, so their share of the lowest empty states can be too high.", "These states are calculated without spin–orbit coupling, which would split Cs 5p and Se 4p.", "The remaining notes are on the crystal's structure and ground state.", "The gap in r²SCAN+rVV10 is typically 20 to 30% too narrow, by our tests."], "structure": {"cell": {"a": 4.419, "b": 15.62, "c": 11.677}, "sites": [["Cs", "4c", 0, 0.2602, 0.25], ["La", "4a", 0, 0, 0], ["Mg", "4c", 0, 0.5399, 0.25], ["Se", "4c", 0, 0.9468, 0.25], ["Se", "8f", 0, 0.3778, 0.5629]], "relaxed_in": "r²SCAN+rVV10", "starting_structure": "a calculated one from the Alexandria database"}, "values": {"filled_shells": {"Cs 5p": {"electrons_per_atom": 6.0, "centre_eV": -7.56, "lower_mark_eV": -7.7, "upper_mark_eV": -7.4}, "La 5d": {"electrons_per_atom": 1.8, "centre_eV": null, "lower_mark_eV": null, "upper_mark_eV": -0.8}, "La 4f": {"electrons_per_atom": 0.2, "centre_eV": -0.64, "lower_mark_eV": -3.3, "upper_mark_eV": -0.1}, "Se 4p": {"electrons_per_atom": 5.0, "centre_eV": -1.21, "lower_mark_eV": -2.6, "upper_mark_eV": -0.3}}, "shares_within_0.3_eV_of_the_valence_band_top_percent": {"Se 4p": 91, "La 4f": 4, "La 5d": 1, "the rest": 4}, "shares_within_0.3_eV_of_the_conduction_band_bottom_percent": {"La 5d": 68, "La 4f": 8, "Se 4p": 7, "the rest": 17}, "shares_of_the_highest_filled_state_percent": {"Se 4p": 91, "La 4f": 6, "the rest": 3}, "shares_of_the_lowest_empty_state_percent": {"La 5d": 67, "Se 4p": 7, "the rest": 26}}, "ground_state": {"method": "r²SCAN+rVV10", "program": "our DFT code", "energy_above_hull_meV_per_atom": 24, "magnetic_order": "none"}, "notes_on_the_results": {"notes": ["Part of La 5d lies far down, among the s bands, which pull its lower mark down to −10.5 eV, and can pull its centre too, which comes out at −2.42 eV, so neither is given as a value.", "The highest energy at which Cs 5p holds most of the states is −7.36 eV, and the next band begins 3.80 eV above that."]}, "run_times": {"this_property": ["Our DFT code, r²SCAN+rVV10 single point with density of states (12 atoms, 108 k-points, 845-point k-mesh for the density of states): 41 s on 16 vCPUs (AMD EPYC)."]}}